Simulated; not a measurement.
{"formula": "YScTeO6", "space_group": "P-31c", "property": "electronic permittivity and Born charges", "method": {"name": "HSE06 perturbation theory, with the ions held, on the structure from r²SCAN", "program": "dft", "known_error": "In our tests of HSE06 on 19 crystals without moments, the electronic permittivity was typically 2% from the measured one, and at worst 35% too low."}, "notes": ["The indices and the reflectance, at normal incidence, hold well below the gap and above the vibrations, and the polarisability is by Clausius and Mossotti's relation. A single permittivity is a mean over directions, and the single index and the reflectance follow from the mean electronic permittivity. The principal indices are listed lowest first, and the birefringence is their spread.", "Tensors have x along a and y in the plane of a and b, and a Born tensor is that of the atom at its site's listed position, with a row for each direction of the field.", "The structure's stability wasn't tested in HSE06.", "The values leave out spin–orbit coupling.", "The remaining notes are on the crystal's structure and ground state.", "The gap in r²SCAN is typically 20 to 30% too narrow, by our tests."], "values": {"electronic_permittivity": 3.56, "refractive_index": 1.89, "principal_refractive_indices": [1.808, 1.926, 1.926], "birefringence": 0.118, "reflectance_below_the_gap": 0.094, "electronic_polarisability_Å3_per_formula_unit": 12.8, "electronic_permittivity_tensor": [[3.71, 0, 0], [0, 3.71, 0], [0, 0, 3.27]], "born_charges_e": [{"site": "Y", "mean": 4.2, "tensor": [[4.02, -0.24, 0], [0.24, 4.02, 0], [0, 0, 4.54]]}, {"site": "Sc", "mean": 3.64, "tensor": [[4.18, 0, 0], [0, 4.18, 0], [0, 0, 2.55]]}, {"site": "Te", "mean": 5.09, "tensor": [[5.48, 0, 0], [0, 5.48, 0], [0, 0, 4.3]]}, {"site": "O", "mean": -2.15, "tensor": [[-2.31, -0.24, 0.29], [-0.17, -2.25, -0.66], [0.28, -0.73, -1.9]]}]}, "structure": {"cell": {"a": 5.288, "c": 9.586}, "sites": [["Y", "2b", 0, 0, 0], ["Sc", "2c", "1/3", "2/3", 0.25], ["Te", "2d", "2/3", "1/3", 0.25], ["O", "12i", 0.0255, 0.3697, 0.6379]], "relaxed_in": "r²SCAN", "starting_structure": "a calculated one from the Alexandria database"}, "ground_state": {"method": "r²SCAN", "program": "dft", "energy_above_hull_meV_per_atom": 33, "magnetic_order": "none"}, "run_times": {"this_property": ["HSE06 single point (18 atoms, 12 k-points): 25 s on 16 vCPUs (Intel Xeon).", "HSE06 DFPT permittivity and Born charges with their ground state (18 atoms, 12 k-points, further k-points of its own for the field's response): 72 s on 16 vCPUs (Intel Xeon).", "Together these used 26 vCPU-minutes."]}}